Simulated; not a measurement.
{"formula": "Zr2TiTe6", "space_group": "C2/m", "property": "Bader charges", "method": {"name": "r²SCAN+rVV10, with Bader's analysis of the density", "program": "our DFT code", "known_error": "In our tests on over 100 crystals, our DFT code's and VASP's mean charges of an element differed by 0.01 e in the median, and by about 0.3 e at most, in perchlorates, where our DFT code's match a calculation with all the electrons."}, "notes": ["Sites are numbered by element in the order of the structure's list, and are given only where an element's atoms differ by 0.05 e or more.", "A Bader charge is not an oxidation state: in a salt it's usually smaller, and in an alloy it also counts how the atoms share the space.", "Our own script averages the atoms' charges, and gives any maximum of the density on a bond between two like atoms of a non-metal or metalloid to those atoms.", "Electrons between the atoms, as in an electride, count as an atom's unless the density has a maximum there.", "The values leave out spin–orbit coupling."], "structure": {"cell": {"a": 15.026, "b": 3.92, "c": 9.538, "beta": 107.63}, "sites": [["Zr", "4i", 0.3342, 0, 0.6692], ["Ti", "2a", 0, 0, 0], ["Te", "4i", 0.0203, 0, 0.3015], ["Te", "4i", 0.3116, 0, 0.3554], ["Te", "4i", 0.3638, 0, 0.9816]], "relaxed_in": "r²SCAN+rVV10", "starting_structure": "a calculated one from the Alexandria database"}, "values": {"mean_charges_e": {"Zr": 1.74, "Ti": 1.51, "Te": -0.83}, "charges_of_unlike_sites_e": {"Te1": -0.83, "Te2": -0.87, "Te3": -0.8}, "mean_basin_volumes_Å3": {"Zr": 14.9, "Ti": 11.2, "Te": 37.8}}, "ground_state": {"method": "r²SCAN+rVV10", "program": "our DFT code", "energy_above_hull_meV_per_atom": 12, "magnetic_order": "none"}, "run_times": {"this_property": ["Our DFT code, r²SCAN+rVV10 single point with Bader charges (9 atoms, 400 k-points): 25 s on 16 vCPUs (AMD EPYC)."]}}